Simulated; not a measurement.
{"series": "Selective deposition: triazole [1,2,4-triazole] on each surface", "what_changes": "the surface", "about": "These values are gathered from the members' own records, and the series may have further members that aren't given here. A pair of members is compared in the methods that have both. The methods disagree on it if two put it in opposite orders, each by more than any stated margin, and it's otherwise too close to tell if one is within that margin. Signs are counted likewise. A percentage is null where the mean size is within the margin. Agreement between methods doesn't show that they're right.", "quantities": [{"quantity": "the whole molecule's adsorption energy, in eV", "methods_and_checks": ["Plane-wave PAW DFT on slabs in the DFT code. Learned potentials proposed the structures, r²SCAN+rVV10 converged them, and any other method is a single point on those. Energies have no zero-point terms. The fastest of the searched reactions is taken for each member, by transition-state theory at 250 °C and 10 Pa, so its sort can change along the series. No rate can exceed the gas's collisions with a site. A star marks what is bound to the surface, and an amorphous face is one small patch, whose sites may not be typical. A product can fall back until its by-product leaves, or until a further step uses it up, which is assumed to take a second. An H atom that splits off an arriving molecule on a metal is assumed not to return. This method's transition states missed our check against measurements: r²SCAN+rVV10 put 18 of 19, mostly of small molecules on silicon and metals, lower against the gas than experiments do, and was off by 0.38 eV on average (76% of their mean size, or 3.7 decades in a rate at 250 °C), and rev-vdW-DF2 by 0.30 eV (59%). A second check judged r²SCAN+rVV10's mean errors by pass marks that we fixed beforehand. Its measurements are mostly of small molecules, and its desorptions mostly of weakly bound ones, near 200 K. The 55 free-energy barriers to desorption from metals were 22% off, mostly too high, which passes, but is no better than guessing one value for all (rev-vdW-DF2 was 30% off, mostly too low, and misses). Without Au and Ag r²SCAN+rVV10's error is 32%, which would miss. The 31 on bare oxides and graphite were 18% off, which passes (rev-vdW-DF2 was 29% off, and misses). The 20 prefactors of desorption were 1.5 decades off, mostly too high, which only just passes, but is no better than guessing one value for all. The 16 free-energy barriers to a first reaction on metals were 26% off, mostly too low, which misses (rev-vdW-DF2 was 26% off, mostly too low, and misses). The 14 free-energy barriers to a layer's decomposition on metals were 51% off, mostly too high, which misses, and is no better than guessing one value for all (rev-vdW-DF2 was 50% off, and misses). The worst was four times too high, in a perfect layer that left its fragments no free site, and 3 more layers gave no value. The 10 chances that a precursor reacts at a collision were 4.2 decades off, too high in 8, which misses, and is no better than guessing one value for all (rev-vdW-DF2 was 4.0 decades off, too high in 8, and misses). About half of those references are our estimates from the dose that saturates a face, whereas the calculation is for its best site. The 12 chances that H₂ or CH₄ reacts at a collision with a metal were 1.6 decades off, too high in 12, which passes (rev-vdW-DF2 was 1.0 decades off, too high in 10, and passes). The 43 full layers' densities were 27% off, which misses. On metals the outcome was right for 42 of 43 molecules that react on heating, and 18 of 27 that leave whole, which misses. Another 5 of its slowest cases hadn't ended. No rate was checked for a precursor of Mo, Ru or Hf, on a native oxide, or for any precursor on a layer. These are calculated steps on ideal slabs, and no forecast of whether or where a film grows, even where the methods agree. A rule that we built on such steps called 22 of 50 published cases of selective deposition rightly (44%), where always saying “no selectivity” gets 25."], "members": [{"member": "amorphous HfO₂ with 6.7 OH per nm²", "r²SCAN+rVV10": -1.5, "rev-vdW-DF2": -1.31, "optB88-vdW": -1.49, "HSE06-D3(BJ)": -1.51, "ωB97M-V": -1.59}, {"member": "amorphous SiO₂ with 4.1 OH per nm²", "rev-vdW-DF2": -1.18, "optB88-vdW": -1.33, "HSE06-D3(BJ)": -1.24}, {"member": "amorphous Si₃N₄ with 4.3 NH₂ and 4.3 NH per nm²", "r²SCAN+rVV10": -1.09, "rev-vdW-DF2": -1.03, "optB88-vdW": -1.14, "HSE06-D3(BJ)": -1.12, "ωB97M-V": -1.11}, {"member": "bare Cu(111)", "r²SCAN+rVV10": -0.95, "rev-vdW-DF2": -0.75, "optB88-vdW": -0.8}, {"member": "bare Mo(110)", "r²SCAN+rVV10": -2.39, "rev-vdW-DF2": -2.12, "optB88-vdW": -2.04}, {"member": "bare Ru(0001)", "r²SCAN+rVV10": -1.63, "rev-vdW-DF2": -1.29, "optB88-vdW": -1.17}, {"member": "bare TiN(100)", "rev-vdW-DF2": -1.03, "optB88-vdW": -1.11}, {"member": "bare W(110)", "r²SCAN+rVV10": -2.57, "rev-vdW-DF2": -2.18, "optB88-vdW": -2.04}, {"member": "methylated amorphous SiO₂ (a model of SiOCH), with 2.8 Si–CH₃ and 1.4 OH per nm²", "r²SCAN+rVV10": -0.99, "rev-vdW-DF2": -0.95, "optB88-vdW": -1.11, "HSE06-D3(BJ)": -1.04, "ωB97M-V": -0.99}]}, {"quantity": "the energy of the fastest reaction's top, from the reactants, in eV", "methods_and_checks": ["Plane-wave PAW DFT on slabs in the DFT code. Learned potentials proposed the structures, r²SCAN+rVV10 converged them, and any other method is a single point on those. Energies have no zero-point terms. The fastest of the searched reactions is taken for each member, by transition-state theory at 250 °C and 10 Pa, so its sort can change along the series. No rate can exceed the gas's collisions with a site. A star marks what is bound to the surface, and an amorphous face is one small patch, whose sites may not be typical. A product can fall back until its by-product leaves, or until a further step uses it up, which is assumed to take a second. An H atom that splits off an arriving molecule on a metal is assumed not to return. This method's transition states missed our check against measurements: r²SCAN+rVV10 put 18 of 19, mostly of small molecules on silicon and metals, lower against the gas than experiments do, and was off by 0.38 eV on average (76% of their mean size, or 3.7 decades in a rate at 250 °C), and rev-vdW-DF2 by 0.30 eV (59%). A second check judged r²SCAN+rVV10's mean errors by pass marks that we fixed beforehand. Its measurements are mostly of small molecules, and its desorptions mostly of weakly bound ones, near 200 K. The 55 free-energy barriers to desorption from metals were 22% off, mostly too high, which passes, but is no better than guessing one value for all (rev-vdW-DF2 was 30% off, mostly too low, and misses). Without Au and Ag r²SCAN+rVV10's error is 32%, which would miss. The 31 on bare oxides and graphite were 18% off, which passes (rev-vdW-DF2 was 29% off, and misses). The 20 prefactors of desorption were 1.5 decades off, mostly too high, which only just passes, but is no better than guessing one value for all. The 16 free-energy barriers to a first reaction on metals were 26% off, mostly too low, which misses (rev-vdW-DF2 was 26% off, mostly too low, and misses). The 14 free-energy barriers to a layer's decomposition on metals were 51% off, mostly too high, which misses, and is no better than guessing one value for all (rev-vdW-DF2 was 50% off, and misses). The worst was four times too high, in a perfect layer that left its fragments no free site, and 3 more layers gave no value. The 10 chances that a precursor reacts at a collision were 4.2 decades off, too high in 8, which misses, and is no better than guessing one value for all (rev-vdW-DF2 was 4.0 decades off, too high in 8, and misses). About half of those references are our estimates from the dose that saturates a face, whereas the calculation is for its best site. The 12 chances that H₂ or CH₄ reacts at a collision with a metal were 1.6 decades off, too high in 12, which passes (rev-vdW-DF2 was 1.0 decades off, too high in 10, and passes). The 43 full layers' densities were 27% off, which misses. On metals the outcome was right for 42 of 43 molecules that react on heating, and 18 of 27 that leave whole, which misses. Another 5 of its slowest cases hadn't ended. No rate was checked for a precursor of Mo, Ru or Hf, on a native oxide, or for any precursor on a layer. These are calculated steps on ideal slabs, and no forecast of whether or where a film grows, even where the methods agree. A rule that we built on such steps called 22 of 50 published cases of selective deposition rightly (44%), where always saying “no selectivity” gets 25."], "members": [{"member": "amorphous HfO₂ with 6.7 OH per nm²", "note": "OH* + triazole → C₂H₂N₃* + H₂O. In r²SCAN+rVV10 its products lie 0.73 eV above that top, which can matter more to its rate.", "r²SCAN+rVV10": -0.83, "rev-vdW-DF2": -0.66, "optB88-vdW": -0.76, "HSE06-D3(BJ)": -0.8, "ωB97M-V": -0.75}, {"member": "amorphous SiO₂ with 4.1 OH per nm²", "note": "OH* + triazole → C₂H₂N₃* + H₂O. In r²SCAN+rVV10 its products lie 0.39 eV above that top, which can matter more to its rate.", "r²SCAN+rVV10": 0.11, "rev-vdW-DF2": 0.15, "optB88-vdW": 0.06, "HSE06-D3(BJ)": 0.16, "ωB97M-V": 0.16}, {"member": "amorphous Si₃N₄ with 4.3 NH₂ and 4.3 NH per nm²", "note": "NH₂* + triazole → C₂H₂N₃* + NH₃. Another proposed path, which might be lower, came to nothing in DFT. Another reaction is quicker, but mostly turns back (triazole → C₂H₂N₃* + H*, by N–H scission, opening one of the face's Si–N bonds).", "r²SCAN+rVV10": 0.33, "rev-vdW-DF2": 0.3, "optB88-vdW": 0.21, "HSE06-D3(BJ)": 0.32, "ωB97M-V": 0.31}, {"member": "bare Cu(111)", "note": "triazole → C₂H₂N₃* + H*, by N–H scission.", "r²SCAN+rVV10": 0.03, "rev-vdW-DF2": 0.28, "optB88-vdW": 0.28}, {"member": "bare Mo(110)", "note": "triazole → C₂H₃N₃*, with its ring open.", "r²SCAN+rVV10": -2.01, "rev-vdW-DF2": -1.83, "optB88-vdW": -1.76}, {"member": "bare Ru(0001)", "note": "triazole → C₂H₂N₃* + H*, by C–H scission.", "r²SCAN+rVV10": -1.24, "rev-vdW-DF2": -1.04}, {"member": "bare TiN(100)", "note": "triazole → C₂H₂N₃* + H*, by N–H scission, on the face's metal atoms. Another reaction is quicker, but mostly turns back (triazole → C₂H₂N₃* + H*, by N–H scission, with the H going to the face's N).", "rev-vdW-DF2": 0.0, "optB88-vdW": -0.09}, {"member": "bare W(110)", "note": "triazole → C₂H₂N₃* + H*, by C–H scission. A path with no barrier was found. Its path starts from a shallow minimum 0.97 eV above the bound molecule in r²SCAN+rVV10, so a molecule that has settled needs at least that much."}, {"member": "methylated amorphous SiO₂ (a model of SiOCH), with 2.8 Si–CH₃ and 1.4 OH per nm²", "note": "OH* + triazole → C₂H₂N₃* + H₂O.", "r²SCAN+rVV10": 0.42, "rev-vdW-DF2": 0.5, "optB88-vdW": 0.38, "HSE06-D3(BJ)": 0.48, "ωB97M-V": 0.42}]}, {"quantity": "the fastest reaction's barrier from the bound molecule, in eV", "methods_and_checks": ["Plane-wave PAW DFT on slabs in the DFT code. Learned potentials proposed the structures, r²SCAN+rVV10 converged them, and any other method is a single point on those. Energies have no zero-point terms. The fastest of the searched reactions is taken for each member, by transition-state theory at 250 °C and 10 Pa, so its sort can change along the series. No rate can exceed the gas's collisions with a site. A star marks what is bound to the surface, and an amorphous face is one small patch, whose sites may not be typical. A product can fall back until its by-product leaves, or until a further step uses it up, which is assumed to take a second. An H atom that splits off an arriving molecule on a metal is assumed not to return. This method's transition states missed our check against measurements: r²SCAN+rVV10 put 18 of 19, mostly of small molecules on silicon and metals, lower against the gas than experiments do, and was off by 0.38 eV on average (76% of their mean size, or 3.7 decades in a rate at 250 °C), and rev-vdW-DF2 by 0.30 eV (59%). A second check judged r²SCAN+rVV10's mean errors by pass marks that we fixed beforehand. Its measurements are mostly of small molecules, and its desorptions mostly of weakly bound ones, near 200 K. The 55 free-energy barriers to desorption from metals were 22% off, mostly too high, which passes, but is no better than guessing one value for all (rev-vdW-DF2 was 30% off, mostly too low, and misses). Without Au and Ag r²SCAN+rVV10's error is 32%, which would miss. The 31 on bare oxides and graphite were 18% off, which passes (rev-vdW-DF2 was 29% off, and misses). The 20 prefactors of desorption were 1.5 decades off, mostly too high, which only just passes, but is no better than guessing one value for all. The 16 free-energy barriers to a first reaction on metals were 26% off, mostly too low, which misses (rev-vdW-DF2 was 26% off, mostly too low, and misses). The 14 free-energy barriers to a layer's decomposition on metals were 51% off, mostly too high, which misses, and is no better than guessing one value for all (rev-vdW-DF2 was 50% off, and misses). The worst was four times too high, in a perfect layer that left its fragments no free site, and 3 more layers gave no value. The 10 chances that a precursor reacts at a collision were 4.2 decades off, too high in 8, which misses, and is no better than guessing one value for all (rev-vdW-DF2 was 4.0 decades off, too high in 8, and misses). About half of those references are our estimates from the dose that saturates a face, whereas the calculation is for its best site. The 12 chances that H₂ or CH₄ reacts at a collision with a metal were 1.6 decades off, too high in 12, which passes (rev-vdW-DF2 was 1.0 decades off, too high in 10, and passes). The 43 full layers' densities were 27% off, which misses. On metals the outcome was right for 42 of 43 molecules that react on heating, and 18 of 27 that leave whole, which misses. Another 5 of its slowest cases hadn't ended. No rate was checked for a precursor of Mo, Ru or Hf, on a native oxide, or for any precursor on a layer. These are calculated steps on ideal slabs, and no forecast of whether or where a film grows, even where the methods agree. A rule that we built on such steps called 22 of 50 published cases of selective deposition rightly (44%), where always saying “no selectivity” gets 25."], "members": [{"member": "amorphous HfO₂ with 6.7 OH per nm²", "note": "OH* + triazole → C₂H₂N₃* + H₂O. In r²SCAN+rVV10 its products lie 0.73 eV above that top, which can matter more to its rate.", "r²SCAN+rVV10": 0.68, "rev-vdW-DF2": 0.65, "optB88-vdW": 0.73, "HSE06-D3(BJ)": 0.71, "ωB97M-V": 0.85}, {"member": "amorphous SiO₂ with 4.1 OH per nm²", "note": "OH* + triazole → C₂H₂N₃* + H₂O. In r²SCAN+rVV10 its products lie 0.39 eV above that top, which can matter more to its rate.", "r²SCAN+rVV10": 1.36, "rev-vdW-DF2": 1.32, "optB88-vdW": 1.39, "HSE06-D3(BJ)": 1.4, "ωB97M-V": 1.42}, {"member": "amorphous Si₃N₄ with 4.3 NH₂ and 4.3 NH per nm²", "note": "NH₂* + triazole → C₂H₂N₃* + NH₃. Another proposed path, which might be lower, came to nothing in DFT. Another reaction is quicker, but mostly turns back (triazole → C₂H₂N₃* + H*, by N–H scission, opening one of the face's Si–N bonds).", "r²SCAN+rVV10": 1.41, "rev-vdW-DF2": 1.33, "optB88-vdW": 1.35, "HSE06-D3(BJ)": 1.44, "ωB97M-V": 1.42}, {"member": "bare Cu(111)", "note": "triazole → C₂H₂N₃* + H*, by N–H scission.", "r²SCAN+rVV10": 0.99, "rev-vdW-DF2": 1.03, "optB88-vdW": 1.08}, {"member": "bare Mo(110)", "note": "triazole → C₂H₃N₃*, with its ring open.", "r²SCAN+rVV10": 0.38, "rev-vdW-DF2": 0.29, "optB88-vdW": 0.28}, {"member": "bare Ru(0001)", "note": "triazole → C₂H₂N₃* + H*, by C–H scission.", "r²SCAN+rVV10": 0.38, "rev-vdW-DF2": 0.25, "optB88-vdW": 0.15}, {"member": "bare TiN(100)", "note": "triazole → C₂H₂N₃* + H*, by N–H scission, on the face's metal atoms. Another reaction is quicker, but mostly turns back (triazole → C₂H₂N₃* + H*, by N–H scission, with the H going to the face's N).", "rev-vdW-DF2": 1.03}, {"member": "methylated amorphous SiO₂ (a model of SiOCH), with 2.8 Si–CH₃ and 1.4 OH per nm²", "note": "OH* + triazole → C₂H₂N₃* + H₂O.", "r²SCAN+rVV10": 1.41, "rev-vdW-DF2": 1.45, "optB88-vdW": 1.49, "HSE06-D3(BJ)": 1.52, "ωB97M-V": 1.41}]}, {"quantity": "the fastest reaction's effective free-energy barrier G at 250 °C and 10 Pa, in eV, such that its rate for a site is (kT/h) exp(−G/kT)", "methods_and_checks": ["Plane-wave PAW DFT on slabs in the DFT code. Learned potentials proposed the structures, r²SCAN+rVV10 converged them, and any other method is a single point on those. Energies have no zero-point terms. The fastest of the searched reactions is taken for each member, by transition-state theory at 250 °C and 10 Pa, so its sort can change along the series. No rate can exceed the gas's collisions with a site. A star marks what is bound to the surface, and an amorphous face is one small patch, whose sites may not be typical. A product can fall back until its by-product leaves, or until a further step uses it up, which is assumed to take a second. An H atom that splits off an arriving molecule on a metal is assumed not to return. This method's transition states missed our check against measurements: r²SCAN+rVV10 put 18 of 19, mostly of small molecules on silicon and metals, lower against the gas than experiments do, and was off by 0.38 eV on average (76% of their mean size, or 3.7 decades in a rate at 250 °C), and rev-vdW-DF2 by 0.30 eV (59%). A second check judged r²SCAN+rVV10's mean errors by pass marks that we fixed beforehand. Its measurements are mostly of small molecules, and its desorptions mostly of weakly bound ones, near 200 K. The 55 free-energy barriers to desorption from metals were 22% off, mostly too high, which passes, but is no better than guessing one value for all (rev-vdW-DF2 was 30% off, mostly too low, and misses). Without Au and Ag r²SCAN+rVV10's error is 32%, which would miss. The 31 on bare oxides and graphite were 18% off, which passes (rev-vdW-DF2 was 29% off, and misses). The 20 prefactors of desorption were 1.5 decades off, mostly too high, which only just passes, but is no better than guessing one value for all. The 16 free-energy barriers to a first reaction on metals were 26% off, mostly too low, which misses (rev-vdW-DF2 was 26% off, mostly too low, and misses). The 14 free-energy barriers to a layer's decomposition on metals were 51% off, mostly too high, which misses, and is no better than guessing one value for all (rev-vdW-DF2 was 50% off, and misses). The worst was four times too high, in a perfect layer that left its fragments no free site, and 3 more layers gave no value. The 10 chances that a precursor reacts at a collision were 4.2 decades off, too high in 8, which misses, and is no better than guessing one value for all (rev-vdW-DF2 was 4.0 decades off, too high in 8, and misses). About half of those references are our estimates from the dose that saturates a face, whereas the calculation is for its best site. The 12 chances that H₂ or CH₄ reacts at a collision with a metal were 1.6 decades off, too high in 12, which passes (rev-vdW-DF2 was 1.0 decades off, too high in 10, and passes). The 43 full layers' densities were 27% off, which misses. On metals the outcome was right for 42 of 43 molecules that react on heating, and 18 of 27 that leave whole, which misses. Another 5 of its slowest cases hadn't ended. No rate was checked for a precursor of Mo, Ru or Hf, on a native oxide, or for any precursor on a layer. These are calculated steps on ideal slabs, and no forecast of whether or where a film grows, even where the methods agree. A rule that we built on such steps called 22 of 50 published cases of selective deposition rightly (44%), where always saying “no selectivity” gets 25."], "members": [{"member": "amorphous HfO₂ with 6.7 OH per nm²", "note": "OH* + triazole → C₂H₂N₃* + H₂O. In r²SCAN+rVV10 its products lie 0.73 eV above that top, which can matter more to its rate. In r²SCAN+rVV10 that rate is 10^4.1 s⁻¹.", "rev-vdW-DF2": 0.92, "optB88-vdW": 0.92, "HSE06-D3(BJ)": 0.9, "ωB97M-V": 0.99}, {"member": "amorphous SiO₂ with 4.1 OH per nm²", "note": "OH* + triazole → C₂H₂N₃* + H₂O. In r²SCAN+rVV10 its products lie 0.39 eV above that top, which can matter more to its rate. In r²SCAN+rVV10 that rate is 10^-3.7 s⁻¹.", "r²SCAN+rVV10": 1.74, "rev-vdW-DF2": 1.78, "optB88-vdW": 1.7, "HSE06-D3(BJ)": 1.8, "ωB97M-V": 1.8}, {"member": "amorphous Si₃N₄ with 4.3 NH₂ and 4.3 NH per nm²", "note": "NH₂* + triazole → C₂H₂N₃* + NH₃. Another proposed path, which might be lower, came to nothing in DFT. Another reaction is quicker, but mostly turns back (triazole → C₂H₂N₃* + H*, by N–H scission, opening one of the face's Si–N bonds). In r²SCAN+rVV10 that rate is 10^-4.6 s⁻¹.", "r²SCAN+rVV10": 1.83, "rev-vdW-DF2": 1.8, "optB88-vdW": 1.71, "HSE06-D3(BJ)": 1.82, "ωB97M-V": 1.81}, {"member": "bare Cu(111)", "note": "triazole → C₂H₂N₃* + H*, by N–H scission. In r²SCAN+rVV10 that rate is 10^1.5 s⁻¹. By r²SCAN+rVV10 at 250 °C its H could return within a second, so its rate holds only if that H is carried off.", "r²SCAN+rVV10": 1.19, "rev-vdW-DF2": 1.44, "optB88-vdW": 1.44}, {"member": "bare Mo(110)", "note": "triazole → C₂H₃N₃*, with its ring open. In r²SCAN+rVV10 that rate is 10^4.4 s⁻¹. Even unreacted, the molecule stays bound for over a second.", "r²SCAN+rVV10": 0.89, "rev-vdW-DF2": 0.89, "optB88-vdW": 0.89}, {"member": "bare Ru(0001)", "note": "triazole → C₂H₂N₃* + H*, by C–H scission. In r²SCAN+rVV10 that rate is 10^4.4 s⁻¹.", "r²SCAN+rVV10": 0.89, "rev-vdW-DF2": 0.89, "optB88-vdW": 0.89}, {"member": "bare TiN(100)", "note": "triazole → C₂H₂N₃* + H*, by N–H scission, on the face's metal atoms. Another reaction is quicker, but mostly turns back (triazole → C₂H₂N₃* + H*, by N–H scission, with the H going to the face's N). In r²SCAN+rVV10 that rate is 10^2.0 s⁻¹.", "rev-vdW-DF2": 1.28, "optB88-vdW": 1.19}, {"member": "bare W(110)", "note": "triazole → C₂H₂N₃* + H*, by C–H scission. A path with no barrier was found. Its path starts from a shallow minimum 0.97 eV above the bound molecule in r²SCAN+rVV10, so a molecule that has settled needs at least that much. In r²SCAN+rVV10 that rate is 10^4.4 s⁻¹. Even unreacted, the molecule stays bound for over a second.", "r²SCAN+rVV10": 0.89, "rev-vdW-DF2": 0.89, "optB88-vdW": 0.89}, {"member": "methylated amorphous SiO₂ (a model of SiOCH), with 2.8 Si–CH₃ and 1.4 OH per nm²", "note": "OH* + triazole → C₂H₂N₃* + H₂O. In r²SCAN+rVV10 that rate is 10^-5.9 s⁻¹.", "r²SCAN+rVV10": 1.96, "rev-vdW-DF2": 2.04, "optB88-vdW": 1.92, "HSE06-D3(BJ)": 2.02, "ωB97M-V": 1.96}]}]}